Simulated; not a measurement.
{"formula": "CaRh4Sb12", "space_group": "Im-3", "property": "relaxed structure and formation energy", "method": {"name": "r²SCAN", "program": "dft", "known_error": "On compounds other than oxides and halides in our tests, it missed measured formation enthalpies by 0.06 eV per atom and volumes by 1.6% on average. Its competing phases and elements may have used any of our builds. Put on one zero, their energies agreed within 0.13 meV per atom in nine of ten, but about one magnetic run in fifty ended in another state."}, "notes": ["A learned potential took the relaxation's first steps, and DFT finished it. No distortion of lower symmetry was looked for, except any that an order of spins or orbitals brings, so the crystal may be unstable against one.", "The values with spin–orbit coupling rest on a further run, with no atom moved. All the others leave it out.", "The hull is built from a list of measured and predicted phases of these elements, in the same method. Most of those were relaxed by a learned potential and then loosely by DFT, which in a few left the potential's cell as it was.", "In our tests the cohesive energies of 22 transition metals missed by 0.4 eV per atom on average, and a compound carries its elements' errors in proportion.", "The states at the Fermi level are averaged over about 0.1 eV.", "The formation energy is relative to fcc Ca, fcc Rh and rhombohedral Sb.", "Our list of phases has no other structure of this formula, so none was compared."], "structure": {"cell": {"a": 9.382}, "sites": [["Ca", "2a", 0, 0, 0], ["Rh", "8c", 0.25, 0.25, 0.25], ["Sb", "24g", 0, 0.155, 0.3386]], "relaxed_in": "r²SCAN", "before_relaxation": {"source": "a calculated one from the Alexandria database", "space_group": "Im-3", "cell": {"a": 9.442}, "sites": [["Ca", "2a", 0, 0, 0], ["Rh", "8c", 0.25, 0.25, 0.25], ["Sb", "24g", 0, 0.1557, 0.3385]]}}, "values": {"formation_energy_eV_per_atom": -0.478, "energy_above_hull_meV_per_atom": 53, "cohesive_energy_eV_per_atom": 3.68, "band_gap_eV": 0.0, "states_at_fermi_level_per_eV_per_atom": 0.34, "unenhanced_sommerfeld_coefficient_mJ_per_K2_per_mol_of_atoms": 0.81, "density_g_per_cm3": 7.69, "volume_Å3_per_atom": 24.29, "magnetic_order": "none", "formation_energy_with_spin_orbit_eV_per_atom": -0.473, "band_gap_with_spin_orbit_eV": 0.0, "states_at_fermi_level_with_spin_orbit_per_eV_per_atom": 0.35, "dimensions_of_bonding": 3, "is_polar": false, "nearest_neighbours_Å": {"Rh–Sb": 2.64, "Ca–Sb": 3.49}, "neighbours": {"Ca": "12 Sb at 3.49 Å [distorted icosahedron]", "Rh": "6 Sb at 2.64 Å [octahedron, angles 85 to 95°]", "Sb": "2 Rh at 2.64 Å (125° apart), 2 Sb at 2.91 and 3.03 Å and 1 Ca at 3.49 Å"}, "lowest_mixture_of_other_formulas": [{"formula": "RhSb3", "space_group": "Im-3", "share_of_atoms": 0.706, "formation_energy_eV_per_atom": -0.443, "structure_is_from": "the Materials Project"}, {"formula": "RhSb2", "space_group": "P2_1/c", "share_of_atoms": 0.176, "formation_energy_eV_per_atom": -0.505, "structure_is_from": "the Materials Project"}, {"formula": "CaSb", "space_group": "P-62m", "share_of_atoms": 0.118, "formation_energy_eV_per_atom": -1.098, "structure_is_by_analogy": true}], "energy_above_that_mixture_meV_per_atom": 53}, "notes_on_the_results": {"notes": ["No lower state came from starting with parallel or opposed spins."]}, "run_times": {"relaxation_and_ground_state": ["The learned potential PET-MAD, first guess at the structure, which DFT may not use (17 atoms): 11 s on 4 vCPUs (AMD EPYC).", "r²SCAN single point, 4 runs (17 atoms): from 22 s (5×5×5 k-mesh, light settings) to 43 s (6×6×6 k-mesh) on 4 vCPUs (Intel Xeon), summing to 1.9 min.", "r²SCAN single point, 5 runs (spin-polarised, light settings): from 10 s (17 atoms, 5×5×5 k-mesh) to 30 s (34 atoms, 54 k-points) on 16 vCPUs, summing to 88 s.", "r²SCAN relaxation (17 atoms, 5×5×5 k-mesh, 4 steps): 15 s on 16 vCPUs (Intel Xeon).", "r²SCAN single point with band energies (17 atoms, 5×5×5 k-mesh, bands at 35 k-points): 22 s on 16 vCPUs (Intel Xeon).", "r²SCAN single point with density of states (17 atoms, 4×4×4 k-mesh, 8×8×8 k-mesh for the density of states): 9 s on 16 vCPUs (AMD EPYC).", "r²SCAN+SOC single point with density of states (17 atoms, 4×4×4 k-mesh, 8×8×8 k-mesh for the density of states): 41 s on 16 vCPUs (Intel Xeon).", "Together these used 55 vCPU-minutes."]}}